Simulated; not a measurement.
{"formula": "Zr10Ga6N", "space_group": "P-31m", "property": "surface energy and work function", "of": {"face": "(0 0 0 1)", "termination": "half a plane of Zr, with 3 Ga at 1.40 Å beneath it as cut"}, "method": {"name": "r²SCAN on a slab", "program": "dft", "known_error": "In our r²SCAN tests, work functions were 0.2 eV too low on average and up to 0.7 (37 faces of 16 crystals), and five elements' mean surface energies within 21% of measurement; compounds' are untested."}, "notes": ["The surface stress is rough: in our test on one face of a metal, it went from 0.8 to 1.9 N/m with the mesh and the thickness.", "The cut leaves half of one plane on each side, and a face that ends in a whole plane can have very different values.", "The slab is bare and stoichiometric. A learned potential (PET-OMat) chose its cut and starting positions, from which r²SCAN relaxed it. A reconstruction may have been missed, and no other thickness was tried."], "values": {"surface_energy_J_per_m2": 1.7, "work_function_eV": 3.42, "tensile_surface_stress_averaged_over_directions_N_per_m": 1.0, "outer_atoms_move_out_from_slab_middle_A": {"Zr": -0.06}}, "structure": {"cell": {"a": 8.08, "c": 5.714}, "sites": [["Zr", "2c", "1/3", "2/3", 0], ["Zr", "2d", "1/3", "2/3", 0.5], ["Zr", "6k", 0.2333, 0, 0.2387], ["Ga", "6k", 0.3972, 0, 0.7453], ["N", "1a", 0, 0, 0]], "relaxed_in": "r²SCAN", "starting_structure": "a guess, made by putting other elements into another crystal's structure, and relaxing or resizing it with learned potentials", "slab": {"atoms": 68, "thickness_A": 11.4, "surface_cell": {"a": 8.08, "b": 13.99, "gamma": 90.0}}}, "ground_state": {"method": "r²SCAN", "program": "dft", "energy_above_hull_meV_per_atom": 7, "magnetic_order": "none"}, "notes_on_the_results": {"notes": ["The cut breaks 24.8 Zr–Zr (2.86 to 3.53 Å) and 21.2 Zr–Ga (2.85 to 3.18 Å) bonds per nm², besides 5.3 Ga–Ga (3.26 Å) contacts, for the two new faces together.", "Another cut of this face gives 1.73 J/m², as the mean of its two sides."]}, "run_times": {"this_property": ["The learned potential PET-OMat, first guess at the structure, which DFT may not use (17 atoms): 8 s on 4 vCPUs (AMD EPYC).", "The learned potential PET-OMat, screening and relaxations of candidate slabs, 4 runs (at most 112 atoms): from 59 s (1 face) to 5.2 min (13 faces) on 16 vCPUs, summing to 9.3 min.", "r²SCAN relaxation in a fixed cell, 5 runs (cell with vacuum): from 43 s (34 atoms, 25 k-points, 5 steps) to 2.7 min (51 atoms, 20 k-points, 7 steps) on 16 vCPUs (Intel Xeon), summing to 8.2 min.", "r²SCAN single point, 9 runs: from 24 s (17 atoms, 588 k-points) to 2.6 min (51 atoms, 42 k-points, cell with vacuum) on 16 vCPUs, summing to 12 min.", "Together these used 7.9 vCPU-hours.", "These runs were for 5 cuts of its faces together."]}}